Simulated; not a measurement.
{"material": "amorphous B₆₆Al₂₄Ba₁₀ oxide", "family": "silicate glasses and oxynitrides", "design": {"base": "B", "second": "Ba", "second_percent": 10, "third": "Al", "third_percent": 24, "fourth": null, "fourth_percent": 0, "nitrogen": 0}, "nominal_atomic_percent": {"Al": 9.8, "B": 26.94, "Ba": 4.08, "O": 59.18}, "method": "One cell of this glass, which learned potentials quenched from the melt and DFT then relaxed. One cell's values scatter about the glass's. Springs kept the hot anions from pairing. So fast a quench leaves more disorder than a real glass has, and the composition may really crystallise or unmix. VASP then calculated the cells in r²SCAN+rVV10 at one k-point, without spin. A cell counts as relaxed if no force is over 0.15 eV/Å. A learned potential proposes how the ions follow a strain or a field, and directions in which it slides are pinned. That can leave one cell's modulus a fifth too high. The moduli are Voigt's averages, an upper bound. Neighbours are counted within 1.32 times the cation's usual distance to its three nearest anions, and their means are over the cations. The mean bond length averages each kind of bond's median. The formation energy is from the elements' crystals and molecules, whose runs had their own cutoff and k-meshes, with no correction. The electrons' responses are plain r²SCAN's. The spectrum is of independent electrons on a finer mesh, with the empty bands raised by HSE06's shift. Tauc's line is fitted where α is 30,000 to 200,000 per cm, and no gap is given where it ends well below the cells' lowest transitions. The index is at 633 nm, from ε∞ in a finite field, with that spectrum's dispersion.", "check_against_measurements": {"summary": "Against measurements on dense films and bulk glasses of oxides and oxynitrides, this method's mean error, and its root-mean-square error in a change, were: density 1% low and 5% (45 cases); Young's modulus 18% low and 21% (29 cases); index 1% high and 3% (34 cases); dielectric constant κ 3% low and 37% (76 cases); Tauc gap 13% low and 23% (31 cases, and 1 with no value). Over amorphous materials of all sorts, they were 1% high and 2% for 50 bond lengths, and 1% high and 13% for 53 coordination numbers. No formation energy or thermal conductivity was compared.", "properties": {"density": {"bar": "met", "least_change_taken_as_resolved": "12%"}, "Young's modulus": {"bar": "missed, with an error in a change of 21% (23% among films), against a bar of 11% and 64% for predicting no change", "least_change_taken_as_resolved": "26%"}, "refractive index": {"bar": "missed, with an error in a change of 4.1% among films, against a bar of 3.5% and 19% for predicting no change", "least_change_taken_as_resolved": "7%"}, "dielectric constant κ": {"bar": "missed, with an error in a change of 37% (45% among films), against a bar of 15% and 90% for predicting no change", "least_change_taken_as_resolved": "57%"}, "Tauc gap": {"bar": "missed, with an error in a change of 23%, against a bar of 9% and 39% for predicting no change", "least_change_taken_as_resolved": "26%"}, "mean bond length": {"bar": "missed, with an error in a change of 2.7% among films, against a bar of 2% and 22% for predicting no change", "least_change_taken_as_resolved": "4%"}, "mean coordination number": {"bar": "missed, with an error in a change of 13% (15% among films), against a bar of 10% and 69% for predicting no change", "least_change_taken_as_resolved": "17%"}}}, "atoms_in_the_cell": {"Al": 10, "B": 26, "Ba": 4, "O": 58}, "density_g_per_cm3": 2.598, "youngs_modulus_gpa": 31.667, "mean_coordination": 3.775, "mean_bond_length_angstrom": 1.801, "formation_energy_ev_per_atom": -2.775, "static_dielectric_constant": 5.57, "refractive_index": 1.541, "tauc_gap_ev": 6.571, "bulk_modulus_gpa": 26.494, "shear_modulus_gpa": 12.172, "electronic_dielectric_constant": 2.342, "hse06_gap_between_levels_at_gamma_ev": 5.963, "failures": [], "structure_from_the_learned_potential": {"cubic_cell_side_angstrom": 10.9, "positions_angstrom": {"Al": [[3.403, 10.683, 10.411], [6.411, 3.738, 8.825], [9.589, 6.912, 7.622], [3.09, 6.427, 7.072], [8.135, 3.756, 5.926], [0.841, 4.885, 8.364], [7.405, 1.074, 9.576], [2.05, 10.401, 2.301], [2.965, 1.975, 3.508], [9.473, 9.931, 9.375]], "B": [[0.37, 1.622, 2.952], [4.613, 4.593, 5.747], [5.573, 8.738, 10.46], [5.074, 6.7, 9.047], [3.532, 2.407, 6.351], [9.598, 4.839, 1.237], [7.078, 8.485, 1.476], [8.745, 1.755, 3.071], [3.191, 5.394, 9.883], [8.195, 4.138, 3.213], [6.875, 1.577, 6.836], [7.085, 5.812, 7.725], [6.896, 10.152, 6.115], [4.81, 4.08, 3.189], [0.086, 6.731, 1.922], [10.707, 0.354, 7.415], [3.419, 9.076, 6.077], [3.329, 0.204, 7.54], [10.543, 2.808, 7.167], [2.217, 6.134, 2.851], [10.419, 8.866, 6.997], [2.974, 8.194, 3.856], [8.655, 3.202, 10.516], [3.918, 5.247, 1.377], [4.848, 2.121, 10.234], [9.592, 8.546, 1.066]], "Ba": [[5.824, 0.537, 2.192], [6.158, 7.027, 4.279], [9.832, 9.461, 4.013], [0.963, 2.031, 10.574]], "O": [[0.436, 3.162, 8.213], [4.842, 9.77, 10.883], [2.05, 8.89, 3.205], [4.347, 3.534, 6.553], [7.835, 2.833, 2.911], [3.071, 10.526, 8.714], [7.113, 4.513, 7.247], [5.124, 4.487, 4.459], [2.958, 8.133, 6.905], [6.029, 1.445, 10.575], [7.682, 3.965, 9.997], [6.111, 5.827, 8.751], [6.351, 0.263, 6.682], [3.685, 1.542, 10.65], [8.804, 1.87, 10.286], [6.253, 8.778, 2.468], [10.649, 0.223, 8.756], [5.161, 7.983, 9.352], [0.5, 0.259, 2.836], [7.384, 9.176, 5.535], [3.514, 10.397, 6.361], [10.516, 5.818, 1.032], [2.65, 5.244, 1.911], [8.711, 5.001, 2.272], [3.774, 6.163, 8.806], [10.053, 2.22, 3.179], [10.31, 5.794, 8.631], [8.33, 0.501, 3.109], [9.732, 3.679, 6.527], [10.705, 8.05, 1.757], [8.437, 8.272, 1.774], [2.055, 10.445, 0.568], [3.384, 0.392, 2.974], [3.478, 1.575, 7.44], [4.9, 3.293, 9.546], [6.889, 2.053, 8.121], [7.971, 4.672, 4.448], [1.448, 2.428, 2.733], [3.871, 8.698, 4.787], [1.733, 5.457, 7.015], [2.868, 2.238, 5.212], [3.143, 6.823, 3.604], [10.317, 7.789, 6.191], [7.325, 2.211, 5.776], [5.016, 5.04, 2.181], [4.338, 2.884, 2.866], [4.057, 5.516, 0.06], [9.911, 8.606, 8.266], [4.525, 5.873, 6.195], [0.89, 6.386, 2.976], [10.791, 10.11, 6.578], [7.87, 10.432, 9.058], [7.857, 6.785, 7.302], [6.725, 8.303, 0.158], [10.566, 1.493, 6.706], [2.014, 4.818, 9.769], [9.655, 3.749, 0.427], [9.738, 9.37, 0.062]]}}, "structure_relaxed_by_dft": {"cubic_cell_side_angstrom": 10.903, "positions_angstrom": {"Al": [[3.393, 10.677, 10.421], [6.404, 3.747, 8.813], [9.604, 6.911, 7.639], [3.08, 6.42, 7.081], [8.134, 3.768, 5.917], [0.845, 4.875, 8.373], [7.399, 1.071, 9.571], [2.04, 10.407, 2.315], [2.962, 1.985, 3.529], [9.469, 9.935, 9.369]], "B": [[0.363, 1.647, 2.96], [4.625, 4.593, 5.764], [5.584, 8.745, 10.454], [5.072, 6.686, 9.057], [3.539, 2.414, 6.374], [9.599, 4.843, 1.224], [7.088, 8.494, 1.475], [8.735, 1.761, 3.067], [3.195, 5.379, 9.883], [8.186, 4.149, 3.196], [6.876, 1.58, 6.835], [7.092, 5.814, 7.732], [6.9, 10.144, 6.106], [4.827, 4.07, 3.201], [0.1, 6.739, 1.912], [10.716, 0.35, 7.396], [3.419, 9.077, 6.098], [3.32, 0.204, 7.561], [10.546, 2.807, 7.159], [2.234, 6.143, 2.84], [10.435, 8.858, 6.996], [2.97, 8.21, 3.871], [8.656, 3.198, 10.507], [3.94, 5.234, 1.375], [4.843, 2.12, 10.235], [9.599, 8.572, 1.062]], "Ba": [[5.816, 0.534, 2.193], [6.133, 7.03, 4.279], [9.853, 9.48, 4.006], [0.915, 2.003, 10.578]], "O": [[0.426, 3.154, 8.22], [4.844, 9.777, 10.872], [2.027, 8.918, 3.256], [4.374, 3.53, 6.575], [7.823, 2.839, 2.901], [3.031, 10.528, 8.73], [7.11, 4.521, 7.232], [5.131, 4.49, 4.472], [2.951, 8.128, 6.918], [6.03, 1.447, 10.575], [7.689, 3.961, 9.97], [6.11, 5.812, 8.758], [6.367, 0.255, 6.677], [3.68, 1.531, 10.651], [8.802, 1.857, 10.289], [6.243, 8.768, 2.461], [10.642, 0.224, 8.74], [5.159, 7.968, 9.367], [0.493, 0.279, 2.83], [7.392, 9.175, 5.516], [3.531, 10.4, 6.383], [10.528, 5.814, 1.04], [2.673, 5.237, 1.917], [8.696, 5.009, 2.249], [3.768, 6.153, 8.806], [10.042, 2.24, 3.175], [10.323, 5.788, 8.645], [8.331, 0.501, 3.109], [9.723, 3.674, 6.526], [10.722, 8.059, 1.728], [8.448, 8.292, 1.781], [2.059, 10.427, 0.585], [3.369, 0.399, 2.985], [3.478, 1.575, 7.462], [4.901, 3.297, 9.55], [6.879, 2.055, 8.122], [7.971, 4.682, 4.438], [1.446, 2.451, 2.762], [3.874, 8.697, 4.808], [1.738, 5.43, 7.018], [2.878, 2.254, 5.23], [3.167, 6.849, 3.576], [10.327, 7.771, 6.198], [7.319, 2.223, 5.774], [5.039, 5.023, 2.182], [4.344, 2.876, 2.884], [4.071, 5.506, 0.054], [9.921, 8.607, 8.272], [4.525, 5.879, 6.209], [0.908, 6.402, 2.969], [10.802, 10.103, 6.566], [7.866, 10.436, 9.035], [7.871, 6.794, 7.332], [6.75, 8.332, 0.146], [10.591, 1.492, 6.684], [2.017, 4.796, 9.774], [9.656, 3.751, 0.411], [9.729, 9.419, 0.068]]}}, "run_times": ["melt and quench on the learned potential PET-MAD-S 1.6 (with VASP's single points, to correct its pressure), 6 runs (98 to 103 atoms): 6,654 to 9,600 s each on 4 vCPUs (AMD EPYC).", "r²SCAN+rVV10 relaxation in VASP, 6 runs (98 to 103 atoms): 292 to 955 s each on 16 vCPUs (AMD EPYC, Intel Xeon).", "r²SCAN response to a field in VASP, 4 runs (98 to 103 atoms): 756 to 1,403 s each on 16 vCPUs (AMD EPYC, Intel Xeon).", "r²SCAN+rVV10 force constants in VASP, 4 runs (98 to 103 atoms): 419 to 661 s each on 16 vCPUs (AMD EPYC, Intel Xeon).", "r²SCAN+rVV10 elastic constants in VASP, 4 runs (98 to 103 atoms): 657 to 925 s each on 16 vCPUs (AMD EPYC, Intel Xeon).", "HSE06 levels in VASP, 4 runs (98 to 103 atoms): 103 to 179 s each on 16 vCPUs (AMD EPYC, Intel Xeon).", "r²SCAN optical spectrum in VASP, 4 runs (98 to 103 atoms): 346 to 581 s each on 16 vCPUs (AMD EPYC, Intel Xeon).", "r²SCAN+rVV10 elastic constants in VASP, with no result, 2 runs: 864 to 2,268 s each on 16 vCPUs (AMD EPYC)."]}